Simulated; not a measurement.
{"formula": "K2SO4", "space_group": "Pnma", "property": "the optical frequencies, with the atoms that move in each", "method": {"name": "lattice dynamics at Γ, starting from the crystal as relaxed in PBEsol", "program": "our DFT code", "run_in": "PBEsol", "as_run": ["Our DFT code calculated the vibrations at Γ by perturbation theory in PBEsol, for the relaxed crystal."], "in_general": "The harmonic frequencies at the zone centre of the primitive cell are calculated in the ground state's own method and magnetic order, for a metal or an insulator. They leave out the longitudinal shift, anharmonicity and the rest of the zone, so they can't show that a crystal is stable. Against 15 or more crystals' measurements, r²SCAN's and HSE06's highest frequency was typically 2 or 3% off, more if soft. Our DFT code gives the force constants, or VASP the forces on displaced atoms, from which our own scripts take them. The scripts impose the crystal's symmetry and the acoustic sum rule, and find the modes."}, "notes": ["Our DFT code calculated the vibrations at Γ by perturbation theory in PBEsol, for the relaxed crystal."], "structure": {"cell": {"a": 7.451, "b": 5.747, "c": 10.052}, "sites": [["K", "4c", 0.009, 0.25, 0.2012], ["K", "4c", 0.3291, 0.25, 0.9129], ["S", "4c", 0.2687, 0.25, 0.5803], ["O", "4c", 0.1993, 0.25, 0.4404], ["O", "4c", 0.4679, 0.25, 0.5811], ["O", "8d", 0.2002, 0.0378, 0.6496]], "relaxed_in": "PBEsol", "starting_structure": "a measured one from the Crystallography Open Database"}, "values": {"lowest_optical_vibration_at_Γ_in_cm⁻¹": 28, "highest_vibration_at_Γ_without_the_longitudinal_shift_in_cm⁻¹": 1141}, "notes_on_the_results": {"notes": ["Optical vibrations at Γ in cm⁻¹, each with the element that has the largest share of its kinetic energy: 28 (66% O), 43 (57% O), 60 (59% O), 64 (42% K), 69 (86% O), 69 (51% O), 78 (82% O), 80 (53% O), 81 (58% K), 89 (63% O), 93 (88% O), 93 (41% O), 93 (74% K), 95 (46% O), 96 (53% K), 102 (90% K), 103 (87% K), 103 (51% K), 104 (50% K), 110 (75% O), 110 (58% O), 112 (50% K), 112 (47% O), 115 (70% K), 116 (62% K), 118 (60% K), 121 (60% O), 123 (73% K), 126 (72% K), 128 (63% K), 129 (79% O), 130 (60% K), 131 (47% O), 136 (54% O), 136 (43% O), 139 (58% K), 148 (47% K), 148 (69% K), 149 (66% K), 152 (73% K), 156 (64% K), 163 (73% K), 166 (53% K), 177 (90% K), 177 (85% K), 421 (100% O), 423 (100% O), 423 (100% O), 424 (100% O), 426 (100% O), 429 (100% O), 430 (100% O), 430 (100% O), 578 (77% O), 580 (78% O), 581 (76% O), 582 (76% O), 583 (79% O), 584 (77% O), 584 (77% O), 586 (78% O), 588 (80% O), 588 (77% O), 592 (79% O), 598 (80% O), 952 (100% O), 952 (100% O), 953 (100% O), 953 (100% O), 1062 (55% O), 1073 (55% O), 1075 (55% O), 1077 (55% O), 1078 (55% O), 1080 (55% O), 1081 (55% O), 1099 (56% O), 1120 (56% O), 1121 (55% O), 1135 (55% O), 1141 (54% O). In a polar crystal these are the transverse frequencies.", "Each element's frequency in cm⁻¹, if one of its atoms moved in every primitive cell, all in step, with the other atoms held, as a root mean square over sites and directions: K 123, S 787 and O 585. The root mean square of all the frequencies at Γ, with the three acoustic ones as zero, is 537 cm⁻¹."]}, "run_times": {"this_calculation": ["Our DFT code, PBEsol DFPT Γ-point phonons with their ground state (28 atoms, 24 k-points): 4.2 min on 16 vCPUs (Intel Xeon)."]}}